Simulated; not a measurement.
{"formula": "Mo3Sb7", "space_group": "Im-3m", "property": "relaxed structure and ground state", "method": {"name": "HSEsol", "program": "dft", "in_general": "The crystal is relaxed with density functional theory in a plane-wave PAW code, using HSEsol, a hybrid of PBEsol with a quarter of exact exchange at short range, with spin. DFT starts from a learned potential's guess (PET-MAD or PET-OMat) where that lies near the starting structure, and from the starting structure too where the guess goes far. A few collinear magnetic orders are tried wherever a moment survives, and the relaxation keeps the starting symmetry unless such an order lowers it. All this is at 0 K, for perfectly ordered crystals, without zero-point energy, spin–orbit coupling, a Hubbard U or long-range dispersion forces. Here r²SCAN relaxes each crystal first and searches its magnetic orders. HSEsol then relaxes it again on a coarser k-mesh, and its energy is corrected to the usual mesh by the change that r²SCAN shows between the two. In HSE06, where we tested it, that leaves an error of about 2 meV per atom in an insulator, and up to 20 in a metal. Where both functionals give a crystal no moments and a gap of over 0.15 eV, and r²SCAN shows that the coarser mesh displaces its structure, that is corrected in the same way.", "caveats": ["HSEsol keeps HSE06's screening length, which HSE06's authors chose partly by its agreement with 13 solids' measured band gaps."]}, "notes": ["HSEsol began from r²SCAN's result, and ran on a coarser k-mesh. Its energy is corrected to the usual mesh by the change that r²SCAN shows between the two, which in a metal leaves it uncertain by 5 to 20 meV per atom."], "values": {"volume_Å3_per_atom": 21.27, "density_g_per_cm3": 8.9, "formation_energy_eV_per_atom": -0.083, "band_gap_eV": 0.0, "magnetic_order": "none"}, "structure": {"cell": {"a": 9.476}, "sites": [["Mo", "12e", 0.3421, 0, 0], ["Sb", "12d", 0.25, 0, 0.5], ["Sb", "16f", 0.1601, 0.1601, 0.1601]], "relaxed_in": "HSEsol", "starting_structure": "a calculated one from the Alexandria database", "before_relaxation": {"space_group": "Im-3m", "cell": {"a": 9.648}, "sites": [["Mo", "12e", 0.3409, 0, 0], ["Sb", "12d", 0.25, 0, 0.5], ["Sb", "16f", 0.1603, 0.1603, 0.1603]]}}, "notes_on_the_results": {"notes": ["Relaxed Mo₃Sb₇: space group Im-3m, 20 atoms in the primitive cell, 21.27 Å³ per atom, 8.90 g/cm³", "Neighbours: Mo has 8 Sb (4 at 2.75 and 4 at 2.80 Å) and 1 Mo at 2.99 Å. Sb1 has 4 Mo at 2.80 Å and 4 Sb at 3.35 Å. Sb2 has 3 Mo at 2.75 Å and 4 Sb (1 at 2.95 and 3 at 3.04 Å).", "Formation energy: −0.083 eV per atom, from bcc Mo (space group Im-3m) and rhombohedral Sb (space group R-3m).", "Magnetism: no moments. No lower state with moments came from a search in r²SCAN, or from a start with high spins in HSEsol.", "r²SCAN had relaxed the crystal to 22.26 Å³ per atom.", "Band gap (HSEsol): none, so it is a metal."]}, "run_times": {"this_calculation": ["The learned potential PET-MAD, first guess at the structure, which DFT may not use (20 atoms): 14 s on 4 vCPUs (AMD EPYC).", "r²SCAN single point, 6 runs (20 atoms): from 6 s (3×3×3 k-mesh) to 21 s (3×3×3 k-mesh, spin-polarised) on 4 vCPUs (AMD EPYC), summing to 72 s.", "r²SCAN single point, 8 runs (spin-polarised, light settings): from 6 s (20 atoms, 5×5×5 k-mesh) to 65 s (40 atoms, 54 k-points) on 16 vCPUs, summing to 3.6 min.", "r²SCAN relaxation (20 atoms, 5×5×5 k-mesh, 5 steps): 6 s on 16 vCPUs (AMD EPYC).", "HSEsol single point (20 atoms, 3×3×3 k-mesh): 1.8 min on 16 vCPUs (Intel Xeon).", "HSEsol single point, 2 runs (20 atoms, 3×3×3 k-mesh, spin-polarised): 61 s to 6.8 min each on 32 vCPUs.", "HSEsol relaxation (20 atoms, 3×3×3 k-mesh, 5 steps): 4.7 min on 16 vCPUs (AMD EPYC).", "Together these used 6.9 vCPU-hours."]}}